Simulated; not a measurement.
{"formula": "La8Si5ON14", "space_group": "P-1", "property": "refractive index and optical absorption", "method": {"name": "r²SCAN by independent particles, moved to HSE06's gap, without excitons, local fields, phonons or spin–orbit coupling", "program": "dft", "known_error": "In our tests on 54 crystals with direct gaps over 1.2 eV, it missed the refractive index measured below the gap by 3% on average, while Abbe numbers were about a quarter too high, and absorption near the edge was often only half the measured."}, "notes": ["r²SCAN misplaces the f levels of La, so the transitions from or to them are unreliable.", "The onsets share the error of HSE06's gap. In our tests on 150 semiconductors to which it gave 1 to 4 eV, HSE06 missed the measured gap by 0.3 eV on average, and was up to about 1 eV too narrow in ionic ones.", "The remaining notes are on the crystal's structure and ground state.", "The gap in r²SCAN is typically 20 to 30% too narrow, by our tests."], "values": {"refractive_index_at_long_wavelengths": 2.41, "electronic_permittivity": 5.8, "refractive_index_at_589_nm": 2.51, "refractive_index_at_589_nm_by_polarisation": {"at 17° from c": 2.49, "at 47° from b": 2.51, "at 29° from a": 2.54}, "birefringence_at_long_wavelengths": 0.037, "birefringence_at_589_nm": 0.045, "abbe_number": 18, "onset_of_direct_absorption_at_1_per_μm_eV": 3.65, "onset_above_band_gap_eV": 0.25, "onset_of_direct_absorption_at_10_per_μm_eV": 3.96, "direct_absorption_at_589_nm_per_μm": 0, "efficiency_of_an_ideal_solar_cell_0.5_μm_thick_by_direct_absorption_percent": 0.8}, "structure": {"cell": {"a": 5.748, "b": 11.394, "c": 13.475, "alpha": 67.71, "beta": 90, "gamma": 89.14}, "sites": [["La", "2i", 0.1822, 0.3947, 0.4152], ["La", "2i", 0.2384, 0.0819, 0.1562], ["La", "2i", 0.2439, 0.5016, 0.0962], ["La", "2i", 0.2539, 0.8863, 0.5151], ["La", "2i", 0.2596, 0.7118, 0.7993], ["La", "2i", 0.2614, 0.082, 0.6712], ["La", "2i", 0.2961, 0.8147, 0.0403], ["La", "2i", 0.302, 0.4012, 0.7219], ["Si", "2i", 0.168, 0.0937, 0.8932], ["Si", "2i", 0.1921, 0.7213, 0.2941], ["Si", "2i", 0.2329, 0.1642, 0.3489], ["Si", "2i", 0.2342, 0.3352, 0.967], ["Si", "2i", 0.3104, 0.6275, 0.4796], ["O", "2i", 0.2358, 0.3192, 0.2679], ["N", "1a", 0, 0, 0], ["N", "1h", 0.5, 0.5, 0.5], ["N", "2i", 0.0046, 0.0938, 0.312], ["N", "2i", 0.0132, 0.6992, 0.9551], ["N", "2i", 0.0346, 0.852, 0.2124], ["N", "2i", 0.0439, 0.622, 0.4104], ["N", "2i", 0.1926, 0.1538, 0.4787], ["N", "2i", 0.2186, 0.4828, 0.8645], ["N", "2i", 0.2599, 0.6454, 0.5983], ["N", "2i", 0.2794, 0.2181, 0.9162], ["N", "2i", 0.2865, 0.623, 0.2293], ["N", "2i", 0.3845, 0.0026, 0.8695], ["N", "2i", 0.412, 0.7583, 0.3701], ["N", "2i", 0.4765, 0.3239, 0.0471], ["N", "2i", 0.4879, 0.0904, 0.3371]], "relaxed_in": "r²SCAN", "starting_structure": "a calculated one from the Materials Project"}, "ground_state": {"method": "r²SCAN", "program": "dft", "energy_above_hull_meV_per_atom": 0, "magnetic_order": "none"}, "notes_on_the_results": {"notes": ["Every transition is moved up by 0.70 eV, which makes the least direct gap 3.41 eV, as in HSE06. That is also its band gap, to within 0.02 eV.", "The transition across r²SCAN's least direct gap, at Γ, is weak: its Kane energy 2|p|²/m is 0.01 eV, as a mean over polarisations. The first transition at that point whose mean Kane energy is 1 eV or more lies 0.78 eV higher.", "Some polarisation reaches 1 per μm at 3.59 eV, and at 3.72 eV all of them do, a spread of 0.13 eV. The first polarisation lies at 26° from a and the last nearly perpendicular to the ab plane, 75° apart.", "Up to 10 eV, the mean ε₂, smoothed by 0.1 eV, has a peak of 6.9 at 5.5 eV."]}, "run_times": {"this_property": ["HSE06 single point with band energies (56 atoms, 8 k-points, bands at 6 k-points): 47 s on 32 vCPUs (AMD EPYC).", "r²SCAN single point with independent-particle optics (56 atoms, 24 k-points, 12-point k-mesh for the optics, 548 bands, k·p interpolation between the k-points): 3.2 min on 16 vCPUs (AMD EPYC).", "r²SCAN single point with independent-particle optics (56 atoms, 24 k-points, 1 k-point for the optics, 281 empty bands): 63 s on 16 vCPUs (AMD EPYC).", "Together these used 93 vCPU-minutes."]}}